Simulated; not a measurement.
{"formula": "CoMoF6", "space_group": "R-3", "property": "surface energy and band edges", "of": {"face": "(1 0 -1 1)", "termination": "half a plane of Co, with F at 0.53 Å beneath it as cut"}, "method": {"name": "r²SCAN+U (U = 2.3 eV on Co and 2.7 eV on Mo) on a slab", "program": "dft"}, "notes": ["The cut leaves half of one plane on each side, and a face that ends in a whole plane can have very different values.", "The cut breaks 11.9 Co–F (2.03 Å) bonds per nm², for the two new faces together.", "In the slab, the orbitals that have a U started from the crystal's own filling. The free atoms were slightly shaken. The outer ions' other fillings weren't searched, and one may lie lower.", "The slab is bare and stoichiometric. A learned potential (PET-OMat) chose its cut and starting positions, from which r²SCAN+U relaxed it.", "The remaining notes are on the crystal's structure and ground state.", "The gap in r²SCAN+U may be too narrow, but a U on Mo or W can also open a gap in a crystal that is really a metal.", "r²SCAN+U can choose the wrong magnetic order, or give one to a crystal that really has none."], "caution": "Some of these results are doubtful; see the notes after them.", "structure": {"cell": {"a": 5.131, "c": 14.027}, "sites": [["Co", "3a", 0, 0, 0], ["Mo", "3b", 0, 0, 0.5], ["F", "18f", 0.0103, 0.3758, 0.2501]], "relaxed_in": "r²SCAN+U (U = 2.3 eV on Co and 2.7 eV on Mo)", "starting_structure": "a guess, made by putting other elements into another crystal's structure, and relaxing or resizing it with learned potentials", "slab": {"atoms": 48, "thickness_A": 12.7, "surface_cell": {"a": 5.54, "b": 9.13, "gamma": 94.9}}}, "values": {"surface_energy_J_per_m2": null, "ionisation_energy_eV": null, "electron_affinity_eV": null}, "ground_state": {"method": "r²SCAN+U", "program": "dft", "energy_above_hull_meV_per_atom": 0, "magnetic_order": "ferrimagnetic", "kind_of_order_is_decided_in_this_method": false}, "notes_on_the_results": {"notes": ["Those differ slightly, which adds to the error of any difference between the runs, and can by itself fail a check.", "The slab, or the cell that it's set against, may not have kept the crystal's state of spins and orbitals. So its figures are unreliable, and none is given as a value.", "The remaining notes are on the crystal's structure and ground state.", "The magnetic order is undecided, since a last start reached a state below the one that is given, and no other orders were tried there.", "Relaxed from bonds that are long and short in turn from ion to ion, which the starting structure's symmetry forbids, the crystal reaches a state with opposed spins that lies 6.7 meV per Co or Mo atom below the state that is given, with a gap of about 1.7 eV. That shifts atoms by up to 0.05 Å, and the gain includes any tilts or other moves that come with it. So it would distort, and the values are the undistorted crystal's."], "on_the_method": {"known_error": "None applies, since it gives no value."}}, "run_times": {"this_property": ["The learned potential PET-OMat, first guess at the structure, which DFT may not use (8 atoms): 11 s on 4 vCPUs (AMD EPYC).", "The learned potential PET-OMat, screening and relaxations of candidate slabs, 3 runs (at most 96 atoms): from 1.9 min (1 face) to 6.3 min (14 faces) on 16 vCPUs, summing to 11 min.", "r²SCAN+U relaxation in a fixed cell, 11 runs (spin-polarised): from 19 s (8 atoms, 112 k-points, 5 steps) to 12 min (48 atoms, 8 k-points, cell with vacuum, 9 steps) on 16 vCPUs (Intel Xeon), summing to 32 min.", "r²SCAN+U single point, 5 runs (8 atoms, spin-polarised): from 19 s (112 k-points) to 54 s (288 k-points) on 4 vCPUs (Intel Xeon), summing to 2.5 min.", "r²SCAN+U single point, 11 runs (spin-polarised): from 12 s (16 atoms, 72 k-points) to 2.5 min (40 atoms, 36 k-points, cell with vacuum) on 16 vCPUs (Intel Xeon), summing to 13 min.", "r²SCAN+U single point with band energies, 2 runs (40 atoms, bands at 38 k-points, spin-polarised, cell with vacuum): 2.4 min (36 k-points) and 2.9 min (16 k-points) on 16 vCPUs.", "r²SCAN+U single point with band energies (8 atoms, 4×4×4 k-mesh, bands at 1 k-point, spin-polarised): 9 s on 4 vCPUs (Intel Xeon).", "HSE06 single point (8 atoms, 4×4×4 k-mesh, spin-polarised): 14 s on 16 vCPUs (AMD EPYC).", "HSE06 single point, 2 runs (24 atoms, spin-polarised, cell with vacuum): 27 min (16 k-points) and 28 min (9 k-points) on 16 vCPUs (Intel Xeon).", "r²SCAN+U single point, 2 runs (40 atoms, 16 k-points, spin-polarised, cell with vacuum): 10 to 25 min each on 16 vCPUs (Intel Xeon).", "r²SCAN+U relaxation in a fixed cell, 2 runs (24 atoms, spin-polarised, cell with vacuum): 7.4 min (16 k-points, 8 steps) and 30 min (12 k-points, 12 steps) on 16 vCPUs (Intel Xeon).", "r²SCAN+U relaxation in a fixed cell, with its SCF unconverged (24 atoms, 12 k-points, spin-polarised, cell with vacuum): 3.6 min on 16 vCPUs (Intel Xeon).", "Together these used 51 vCPU-hours.", "These runs were for 5 cuts of its faces together."]}}